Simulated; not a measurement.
{"property": "hyperfine couplings of a paramagnetic defect, as ESR and ENDOR would see them", "host": "silicon", "formula": "Si", "defect": "S on a site of Si next to an interstitial N", "symbol": "S_Si–N_i", "charge": 0, "spin_S": "1/2", "method": "Every coupling is calculated by DFT, and not measured, in the plane-wave PAW program VASP 6.6.1 (a patched build), with the tensors as in Szász, Hornos, Marsman and Gali (Phys. Rev. B 88, 075202). Each is under its method's name: the screened hybrid HSE06; DD-PBE0, an unscreened hybrid with a share of 1/ε∞ = 0.089 of exact exchange (with ε∞ from HSE06 in our DFT code); the meta-GGA r²SCAN; or the GGA PBEsol. With less exact exchange a trapped carrier tends to spread further. The cell has 216 sites, on r²SCAN's lattice from our DFT code, with the Γ point alone, a cutoff of 400 eV and the PAW files N, S_GW and Si_GW. The starting structure and the spin came from an earlier search over sites, shapes and spins, in r²SCAN and HSE06 in our DFT code. HSE06 relaxed it at that spin, aiming at forces under 0.05 eV/Å. Each method was then made self-consistent at that one structure and spin, from HSE06's orbitals. To show the one k-point's error, which is probably smaller in the hybrids, PBEsol was also run on a 2×2×2 Monkhorst–Pack mesh. The contact term includes VASP's perturbative term for the core's polarisation at N, which VASP finds with a GGA's potential in every method. It leaves out the frozen core's polarisation at S and Si. The calculation is scalar-relativistic, with no spin–orbit coupling, and so has no g shift and no orbital term. It has no vibrations either. Nuclear spins, moments and abundances are from EasySpin's table, after Stone (IAEA INDC(NDS)-0658 and 0650).", "lab_check": "For nuclei other than transition-metal guests' own, the method passed its check against 73 measured couplings of 45 centres: HSE06's median error in a coupling's size was 7%, with 65 within 30%. DD-PBE0's was 7%, r²SCAN's 10% and PBEsol's 19%. HSE06's median error in 16 measured quadrupole couplings' sizes was 8%, and 58 of 71 centres had the point group of their source's model. Signs weren't checked, and many of the measured values were read from abstracts or from others' tables. Another 8 measured centres have no finished calculation.", "known_error": "In tests in HSE06 on a few centres, the largest coupling of the atom with the most spin changed by up to 7% in a cell twice as large (5 centres, in SiC, AlN, Si₃N₄ and HfO₂), by up to 3% with a higher cutoff and finer grids (9 centres), and by under 1% when relaxed further (10). In the first two of those tests, weaker couplings changed by up to 11% and 6%. All of those were at the Γ point. For five more centres in smaller cells of InGaZnO₄, In₂O₃ and ZnO, three of them at a mean-value point, the higher cutoff and finer grids changed none by over 4%. In narrower gaps the spin reaches further, and the errors are larger: for Se⁺ in Si, in PBEsol, 512 sites on a mesh changed the nearest Si's coupling by about 20%, and a weaker one by over a factor of two. Each PAW file was tested on a few small radicals or free ions, against all-electron X2C in PySCF in the same functional, with the coupling's operator by our own code. Each isotope below has VASP's error in a for the worst test with s-like spin, and for the worst with pure p or d spin, whose a comes from polarisation alone, where there was such a test. Those errors are percentages of the all-electron HSE06 value, and a positive one lies on the side away from zero. With p or d spin, much of r²SCAN's and PBEsol's difference from HSE06 in a is this error in the core's treatment, so b and the atoms' spins compare the functionals more fairly. The field gradients weren't tested in that way. Quadrupole couplings of B, Zn, Ga, Ge and In may be somewhat off. Searching 61 defects again, with three times the random moves, found a lower state at 7 of their 183 stable charges (4%).", "definitions": "Couplings are for H = S·A·I, with the state's whole spin S, and include the sign of the isotope's magnetic moment. The isotropic part a is the contact term. The axial part b is half of the dipolar principal value of largest size, so an axial tensor has a + 2b along its axis and a − b across it. At g = 2, 28.0 MHz splits a line by 1 mT. Vzz is the electric field gradient's principal value of largest size, and η is |Vxx − Vyy|/|Vzz|. In the methods other than HSE06, b and Vzz are from the principal values whose axes lie nearest to HSE06's. An atom's spin is the net spin, in electrons, of all the space that is nearer to it than to any other atom, so a vacancy's is shared among its neighbours. The parts by angular momentum are those within its PAW sphere, which misses much of a diffuse orbital and can take in some of a neighbour's. Places are in Å from the defect's middle. They and the axes are in the Cartesian frame of the primitive cell below. A small v is a vacancy.", "notes": ["In HSE06 26% of the net spin lies on the half of the cell's atoms that are furthest from the defect and from its main spins, so the cell is too small for this state, and its couplings would be quite different in a real crystal.", "In PBEsol on the mesh a level is partly filled, or a filled one lies above an empty one, so there the state isn't a gapped ground state at this spin."], "structure_in_HSE06": {"in_words": "One S lies on a 4-fold site of Si, with 3 Si at 2.30 to 2.34 Å. One N lies between the sites, with 3 Si at 1.71 to 1.77 Å. Those two atoms are 4.64 Å apart. Of the host's other atoms, these have drawn apart: Si–Si from 2.36 to 3.15 Å.", "atoms_as_element_x_y_z_spin": ["S 1.58 1.58 -0.63 0.04", "N -1.58 -1.58 0.63 0.00", "Si -2.73 -2.73 1.16 0.00", "Si -1.07 -1.07 -0.94 0.00", "Si -0.37 -0.36 1.06 0.01", "Si 2.84 2.84 0.83 0.07", "Si 2.81 0.07 -1.92 0.09", "Si 0.07 2.82 -1.92 0.09", "Si -1.34 -4.15 2.35 0.00", "Si -4.16 -1.34 2.35 0.00"]}, "spin_on_all_atoms_by_element": {"HSE06": {"N": 0.0, "S": 0.04, "Si": 0.96}, "DD-PBE0": {"N": 0.0, "S": 0.04, "Si": 0.96}, "r²SCAN": {"N": 0.0, "S": 0.04, "Si": 0.96}, "PBEsol": {"N": 0.0, "S": 0.04, "Si": 0.96}, "PBEsol on the mesh": {"N": 0.0, "S": 0.04, "Si": 0.96}}, "isotopes": {"³³S": {"I": "3/2", "γ/2π_MHz/T": 3.272, "Q_barn": -0.0678, "natural_abundance_percent": 0.76, "tests_on_radicals": {"with s-like spin": {"all_electron_a_in_HSE06_MHz": 230, "VASP's_error_percent": {"HSE06": 1, "r²SCAN": -3, "PBEsol": 3}}, "with pure p spin": {"all_electron_a_in_HSE06_MHz": 34.3, "VASP's_error_percent": {"HSE06": -1, "r²SCAN": -18, "PBEsol": 18}}, "VASP's_error_in_b_in_HSE06_percent": 0}}, "¹⁴N": {"I": "1", "γ/2π_MHz/T": 3.078, "Q_barn": 0.02044, "natural_abundance_percent": 99.632, "tests_on_radicals": {"with s-like spin": {"all_electron_a_in_HSE06_MHz": 127, "VASP's_error_percent": {"HSE06": 2, "r²SCAN": 13, "PBEsol": 5}}, "with pure p spin": {"all_electron_a_in_HSE06_MHz": 26.2, "VASP's_error_percent": {"HSE06": 6, "r²SCAN": 67, "PBEsol": 22}}, "VASP's_error_in_b_in_HSE06_percent": 3}}, "²⁹Si": {"I": "1/2", "γ/2π_MHz/T": -8.465, "natural_abundance_percent": 4.6832, "tests_on_radicals": {"with s-like spin": {"all_electron_a_in_HSE06_MHz": -416, "VASP's_error_percent": {"HSE06": 1, "r²SCAN": -5, "PBEsol": 2}}, "with pure p spin": {"all_electron_a_in_HSE06_MHz": -145, "VASP's_error_percent": {"HSE06": 3, "r²SCAN": -15, "PBEsol": 8}}, "VASP's_error_in_b_in_HSE06_percent": -1}}}, "about_the_shells": "No symmetry was imposed on the runs. The approximate point group has those of the crystal's operations that keep the nearby atoms within 0.07 Å (0.2 Å in a flexible network, if its bonds match), and the main spins and their couplings within 15%, in HSE06 or on a mesh if one was run. Spins and tensors are averaged over it, since the supercell and its k-point often have less symmetry than the defect. Where they split like nuclei by more than that, the group found is too low. A shell is the nuclei of one element that lie about as far from the defect's middle and whose principal values match within about 5% of the largest, by symmetry or by chance. Its values are their mean, and its place, neighbours and axis are those of one of them. Only the defect's own atoms, those with the most spin and the most strongly coupled are given, and none that lies nearly as close to the defect's image in the next cell. The values are for one frozen structure, whose spin can be gathered on fewer atoms than ESR finds. A real centre that hops or tunnels between like distortions shows their average, and one on another of the host's sites may differ.", "approximate_point_group": "Cs", "shells": [{"nucleus": "³³S", "count": 1, "role": "the defect's own", "place_Å": "1.58 1.58 -0.63", "from_the_nearest_atom_with_the_most_spin_Å": 2.34, "neighbours": "3 Si at 2.30 to 2.34 Å", "spin_on_each_atom": {"HSE06": 0.041, "DD-PBE0": 0.041, "r²SCAN": 0.037, "PBEsol": 0.037, "PBEsol on the mesh": 0.036}, "spin_in_its_sphere_in_HSE06": {"s": 0.027, "p": -0.002, "d": 0.003}, "isotropic_a_MHz": {"HSE06": 152, "DD-PBE0": 136, "r²SCAN": 142, "PBEsol": 108, "PBEsol on the mesh": 94.4}, "axial_b_MHz": {"HSE06": 2.92, "DD-PBE0": 2.39, "r²SCAN": 3.02, "PBEsol": 1.62, "PBEsol on the mesh": 1.45}, "principal_values_in_HSE06_MHz": [157, 149, 148], "axis_of_b_in_HSE06": "-0.56 -0.56 0.61", "quadrupole_coupling_eQVzz/h_MHz": {"HSE06": 26.2, "DD-PBE0": 25.3, "r²SCAN": 25.2, "PBEsol": 23.9, "PBEsol on the mesh": 24.3}, "η_in_HSE06": 0.01}, {"nucleus": "¹⁴N", "count": 1, "role": "the defect's own", "place_Å": "-1.58 -1.58 0.63", "from_the_nearest_atom_with_the_most_spin_Å": 5.34, "neighbours": "3 Si at 1.71 to 1.77 Å", "spin_on_each_atom": {"HSE06": 0.003, "DD-PBE0": 0.004, "r²SCAN": 0.004, "PBEsol": 0.004, "PBEsol on the mesh": 0.003}, "spin_in_its_sphere_in_HSE06": {"p": 0.002}, "isotropic_a_MHz": {"HSE06": 0.98, "DD-PBE0": 0.86, "r²SCAN": 0.96, "PBEsol": 0.65, "PBEsol on the mesh": 1.2}, "core's_part_of_a_in_HSE06_MHz": -0.14, "axial_b_MHz": {"HSE06": 0.18, "DD-PBE0": 0.19, "r²SCAN": 0.19, "PBEsol": 0.2, "PBEsol on the mesh": 0.1}, "principal_values_in_HSE06_MHz": [1.34, 0.83, 0.79], "axis_of_b_in_HSE06": "0.70 0.70 0.11", "quadrupole_coupling_eQVzz/h_MHz": {"HSE06": -1.75, "DD-PBE0": -1.67, "r²SCAN": -1.66, "PBEsol": -1.49, "PBEsol on the mesh": -1.59}, "η_in_HSE06": 0.47}, {"nucleus": "²⁹Si", "count": 2, "role": "the one with the most spin in HSE06", "place_Å": "2.81 0.07 -1.92", "neighbours": "1 S at 2.34 Å and 3 Si at 2.34 to 2.36 Å", "spin_on_each_atom": {"HSE06": 0.086, "DD-PBE0": 0.081, "r²SCAN": 0.087, "PBEsol": 0.067, "PBEsol on the mesh": 0.057}, "spin_in_its_sphere_in_HSE06": {"s": 0.005, "p": 0.025, "d": 0.001}, "isotropic_a_MHz": {"HSE06": -42.2, "DD-PBE0": -37.9, "r²SCAN": -47.6, "PBEsol": -31.0, "PBEsol on the mesh": -33.9}, "axial_b_MHz": {"HSE06": -8.05, "DD-PBE0": -7.68, "r²SCAN": -8.27, "PBEsol": -6.4, "PBEsol on the mesh": -5.2}, "principal_values_in_HSE06_MHz": [-58.3, -34.3, -34.0], "axis_of_b_in_HSE06": "0.63 -0.53 -0.57"}, {"nucleus": "²⁹Si", "count": 1, "place_Å": "-0.37 -0.36 1.06", "from_the_nearest_atom_with_the_most_spin_Å": 4.38, "neighbours": "1 N at 1.77 Å and 3 Si at 2.24 to 2.34 Å", "spin_on_each_atom": {"HSE06": 0.013, "DD-PBE0": 0.013, "r²SCAN": 0.014, "PBEsol": 0.013, "PBEsol on the mesh": 0.01}, "spin_in_its_sphere_in_HSE06": {"s": 0.005, "p": 0.003}, "isotropic_a_MHz": {"HSE06": -46.8, "DD-PBE0": -45.1, "r²SCAN": -47.1, "PBEsol": -42.3, "PBEsol on the mesh": -34.7}, "axial_b_MHz": {"HSE06": -1.02, "DD-PBE0": -1.0, "r²SCAN": -1.18, "PBEsol": -0.98, "PBEsol on the mesh": -0.66}, "principal_values_in_HSE06_MHz": [-48.8, -45.8, -45.7], "axis_of_b_in_HSE06": "-0.37 -0.37 0.85"}, {"nucleus": "²⁹Si", "count": 1, "place_Å": "2.84 2.84 0.83", "from_the_nearest_atom_with_the_most_spin_Å": 3.9, "neighbours": "1 S at 2.30 Å and 3 Si at 2.34 to 2.35 Å", "spin_on_each_atom": {"HSE06": 0.073, "DD-PBE0": 0.068, "r²SCAN": 0.072, "PBEsol": 0.056, "PBEsol on the mesh": 0.052}, "spin_in_its_sphere_in_HSE06": {"s": 0.003, "p": 0.021, "d": 0.001}, "isotropic_a_MHz": {"HSE06": -21.1, "DD-PBE0": -17.8, "r²SCAN": -24.7, "PBEsol": -12.9, "PBEsol on the mesh": -24.3}, "axial_b_MHz": {"HSE06": -6.75, "DD-PBE0": -6.37, "r²SCAN": -6.85, "PBEsol": -5.15, "PBEsol on the mesh": -4.59}, "principal_values_in_HSE06_MHz": [-34.6, -14.4, -14.4], "axis_of_b_in_HSE06": "0.59 0.59 0.54"}, {"nucleus": "²⁹Si", "count": 2, "place_Å": "-2.66 5.47 -1.87", "from_the_nearest_atom_with_the_most_spin_Å": 3.8, "neighbours": "4 Si at 2.36 to 2.37 Å", "spin_on_each_atom": {"HSE06": 0.015, "DD-PBE0": 0.015, "r²SCAN": 0.015, "PBEsol": 0.015, "PBEsol on the mesh": 0.011}, "spin_in_its_sphere_in_HSE06": {"s": 0.002, "p": 0.002, "d": 0.001}, "isotropic_a_MHz": {"HSE06": -22.3, "DD-PBE0": -21.3, "r²SCAN": -22.0, "PBEsol": -18.9, "PBEsol on the mesh": -12.8}, "axial_b_MHz": {"HSE06": -0.96, "DD-PBE0": -0.92, "r²SCAN": -1.08, "PBEsol": -0.81, "PBEsol on the mesh": -0.49}, "principal_values_in_HSE06_MHz": [-24.3, -22.0, -20.8], "axis_of_b_in_HSE06": "0.36 0.00 0.93"}, {"nucleus": "²⁹Si", "count": 1, "place_Å": "0.05 0.05 -4.63", "from_the_nearest_atom_with_the_most_spin_Å": 3.87, "neighbours": "4 Si at 2.35 to 2.36 Å", "spin_on_each_atom": {"HSE06": 0.01, "DD-PBE0": 0.009, "r²SCAN": 0.01, "PBEsol": 0.009, "PBEsol on the mesh": 0.01}, "spin_in_its_sphere_in_HSE06": {"s": 0.002, "p": 0.001}, "isotropic_a_MHz": {"HSE06": -22.3, "DD-PBE0": -20.6, "r²SCAN": -21.3, "PBEsol": -18.8, "PBEsol on the mesh": -18.5}, "axial_b_MHz": {"HSE06": -0.71, "DD-PBE0": -0.66, "r²SCAN": -0.79, "PBEsol": -0.57, "PBEsol on the mesh": -0.52}, "principal_values_in_HSE06_MHz": [-23.7, -21.7, -21.4], "axis_of_b_in_HSE06": "-0.42 -0.42 0.80"}, {"nucleus": "²⁹Si", "count": 2, "place_Å": "-4.03 6.84 -0.51", "from_the_nearest_atom_with_the_most_spin_Å": 5.91, "neighbours": "4 Si at 2.36 to 2.37 Å", "spin_on_each_atom": {"HSE06": 0.01, "DD-PBE0": 0.01, "r²SCAN": 0.01, "PBEsol": 0.01, "PBEsol on the mesh": 0.009}, "spin_in_its_sphere_in_HSE06": {"s": 0.002, "p": 0.002}, "isotropic_a_MHz": {"HSE06": -20.7, "DD-PBE0": -20.2, "r²SCAN": -19.8, "PBEsol": -20.6, "PBEsol on the mesh": -15.3}, "axial_b_MHz": {"HSE06": -0.6, "DD-PBE0": -0.58, "r²SCAN": -0.65, "PBEsol": -0.48, "PBEsol on the mesh": -0.38}, "principal_values_in_HSE06_MHz": [-21.8, -20.3, -19.8], "axis_of_b_in_HSE06": "-0.35 0.35 0.87"}], "agreement_between_methods": {"about": "Each is against HSE06. The overlap is 1 − Σ|s − s′|/Σ(|s| + |s′|) over all atoms, and is 1 where their spins are the same. The counts and the mean are over the shells above that have a principal value of 5 MHz or more in HSE06, and the mean is of the changes' sizes, in the principal value whose axis lies nearest to that of HSE06's largest.", "DD-PBE0": {"overlap_of_the_atoms'_spins": 0.98, "shells_with_the_same_sign_of_a": "7 of 7", "same_strongest_shell": true, "mean_change_in_the_largest_principal_value_percent": 7}, "r²SCAN": {"overlap_of_the_atoms'_spins": 0.97, "shells_with_the_same_sign_of_a": "7 of 7", "same_strongest_shell": true, "mean_change_in_the_largest_principal_value_percent": 5}, "PBEsol": {"overlap_of_the_atoms'_spins": 0.92, "shells_with_the_same_sign_of_a": "7 of 7", "same_strongest_shell": true, "mean_change_in_the_largest_principal_value_percent": 18}}, "host_crystal": {"space_group": "Fd-3m", "primitive_cell_Å": ["0.0000 2.7221 -2.7221", "-2.7221 -2.7221 0.0000", "0.0000 2.7221 2.7221"], "supercell_matrix": [[-3, -6, -3], [-3, 0, 3], [-3, 0, -3]], "nearest_image_Å": 16.3}, "run_times": ["a rough start in PBEsol or PBEsol+U, an HSE06 relaxation, and the couplings in HSE06 and then in the three other methods, and in PBEsol on a mesh, in VASP (217 atoms): 6,592 s on 32 vCPUs (AMD EPYC)."]}